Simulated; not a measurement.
{"formula": "V6MnSi", "space_group": "Pm-3", "property": "magnetic moments under pressure", "method": {"name": "r²SCAN, from cells of slightly less and more volume with the shape and atoms relaxed, at 0 K", "program": "dft", "known_error": "In our tests of r²SCAN on three strongly magnetic metals, the net moment's fall with pressure was within 12% of the measured one in two of them, but three times too small in YFe₂, and in 29 crystals whose d ln m/d ln V was 1 or more, another meta-GGA found no magnetic order in half, and typically differed by a factor of two in the rest."}, "notes": ["The remaining notes are on the crystal's structure and ground state.", "r²SCAN can give a metal moments that are too large, or that the real one lacks, and can choose the wrong order."], "structure": {"cell": {"a": 4.681}, "sites": [["V", "6f", 0.247, 0, 0.5], ["Mn", "1a", 0, 0, 0], ["Si", "1b", 0.5, 0.5, 0.5]], "relaxed_in": "r²SCAN", "starting_structure": "a calculated one from the Alexandria database"}, "values": {"log_moment_slope_with_log_volume": 4.6, "hydrostatic_bulk_modulus_GPa": 172}, "ground_state": {"method": "r²SCAN", "program": "dft", "energy_above_hull_meV_per_atom": 30, "magnetic_order": "ferrimagnetic"}, "notes_on_the_results": {"notes": ["With 2% less and more volume (steps of 0.02 in ln V), and the shape and atoms relaxed, in the same magnetic order, the pressure changes by +3.55 and −3.34 GPa, which is a bulk modulus of 172 GPa.", "The integral of the spin density's size, which is 0.58 μB per atom, changes by −10.15% when squeezed and by +8.23% when stretched, so d ln m/d ln V is 4.60. The net moment changes by −0.065 and +0.056 μB per formula unit."]}, "run_times": {"this_property": ["r²SCAN relaxation in a fixed cell, 3 runs (8 atoms, 864 k-points, spin-polarised): from 11 s (3 steps) to 13 s (4 steps) on 16 vCPUs (AMD EPYC), summing to 36 s."]}}